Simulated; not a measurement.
{"formula": "FeCO3", "space_group": "C2/c", "property": "refractive index and optical absorption", "method": {"name": "r²SCAN+U by independent particles, moved to HSE06's gap, without excitons, local fields, phonons or spin–orbit coupling", "program": "dft", "known_error": "We have no test on magnets, and in our tests on 54 other crystals with direct gaps over 1.2 eV, it missed the refractive index measured below the gap by 3% on average."}, "notes": ["In a magnet one shift for all transitions is crude, and those within an ion's own shell, which colour many such crystals, are missing.", "The onsets share the error of HSE06's gap. In our tests on 44 magnetic insulators of 3d metals, HSE06 missed the measured gap, mostly an edge of absorption, by 0.7 eV on average, and was usually too wide.", "The remaining notes are on the crystal's structure and ground state.", "In our tests on oxides, the gap in r²SCAN with a U missed measured ones by 0.5 eV on average, and was about as often too wide as too narrow.", "r²SCAN+U can choose the wrong magnetic order, or give one to a crystal that really has none.", "With a U, an order of the d orbitals can distort a crystal far more than it really does."], "caution": "Some of these results are doubtful; see the notes after them.", "structure": {"cell": {"a": 8.066, "b": 4.749, "c": 5.763, "beta": 117.32}, "sites": [["Fe", "4c", 0.25, 0.25, 0], ["C", "4e", 0, 0.2458, 0.25], ["O", "4e", 0, 0.9754, 0.25], ["O", "8f", 0.1369, 0.3813, 0.2464]], "relaxed_in": "r²SCAN+U (U = 2.5 eV on Fe)", "starting_structure": "a measured one from the Crystallography Open Database"}, "values": {"refractive_index_at_long_wavelengths": 1.8, "electronic_permittivity": 3.24, "refractive_index_at_589_nm": 1.83, "refractive_index_at_589_nm_by_polarisation": {"perpendicular to the ab plane": 1.67, "along b": 1.9, "along a": 1.91}, "birefringence_at_long_wavelengths": 0.224, "birefringence_at_589_nm": 0.24, "abbe_number": 41, "onset_of_direct_absorption_at_1_per_μm_eV": 4.12, "onset_above_band_gap_eV": 0.24, "onset_of_direct_absorption_at_10_per_μm_eV": 5.6, "direct_absorption_at_589_nm_per_μm": 0, "efficiency_of_an_ideal_solar_cell_0.5_μm_thick_by_direct_absorption_percent": 0.0}, "measured": ["Measured on FeCO3 (calcite type, R-3c): refractive index 1.789 (geometric mean of ordinary (twice) and extraordinary indices).", "Measured on FeCO3 (siderite, R-3c): refractive index 1.875 (at 589 nm, in the basal plane, pure FeCO3).", "Measured on FeCO3 (siderite, R-3c): refractive index 1.875 (at 589 nm, in the basal plane, natural mineral).", "Measured on FeCO3 (siderite, R-3c): refractive index 1.79 (at 589 nm, mean of principal indices).", "Measured on FeCO3 (siderite, R-3c): size of the birefringence 0.24 (at 589 nm)."], "ground_state": {"method": "r²SCAN+U", "program": "dft", "energy_above_hull_meV_per_atom": 0, "magnetic_order": "antiferromagnetic"}, "notes_on_the_results": {"notes": ["Every transition is moved up by 0.66 eV, which makes the least direct gap 3.92 eV, as in HSE06. The band gap in HSE06 is 3.88 eV, and without phonons nothing is absorbed between the two.", "The transition across r²SCAN+U's least direct gap is forbidden or nearly so: its Kane energy 2|p|²/m is under 0.01 eV. No transition at that point up to 3.0 eV higher has a mean Kane energy of 1 eV.", "Some polarisation reaches 1 per μm at 4.02 eV, but from 4.37 to 4.67 eV none does, and only at 4.93 eV do they all.", "Up to 11 eV, the mean ε₂, smoothed, has peaks of 3.0 at 7.4 eV, 3.2 at 8.0 eV and 3.1 at 8.6 eV.", "A weaker band lies below the main absorption, and the onset at 1 per μm may be either's.", "The remaining notes are on the crystal's structure and ground state.", "The crystal's relaxation began in space group R-3c with 10 atoms in the primitive cell, and didn't keep that symmetry."]}, "run_times": {"this_property": ["HSE06 single point with band energies (20 atoms, 24 k-points, bands at 3 k-points, spin-polarised): 4.4 min on 16 vCPUs (AMD EPYC).", "r²SCAN+U single point with independent-particle optics, 2 runs (20 atoms, 192 k-points, spin-polarised): 48 s (1 k-point for the optics, 49 empty bands) and 16 min (69 empty bands) on 16 vCPUs.", "Together these used 5.6 vCPU-hours."]}}